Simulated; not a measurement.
{"formula": "Ca2MgSnCl8", "space_group": "P2/m", "property": "band gap", "method": {"name": "HSE06, without phonons or spin–orbit coupling, but for the values that name the coupling", "program": "dft"}, "notes": ["The change that spin–orbit coupling makes to the gap is from HSE06 made self-consistent with it.", "Coordinates of k are in the reciprocal axes of the conventional cell."], "values": {"band_gap_eV": 4.08, "gap_type": "indirect", "valence_top_at": "zone-boundary point k = (0.5, 0.5, 0)", "conduction_bottom_at": "zone-boundary point k = (0.5, 0, 0)", "least_direct_gap_eV": 4.43, "least_direct_gap_at": "zone-boundary point k = (0.5, 0, 0)", "band_gap_with_spin_orbit_eV": 4.01, "least_direct_gap_with_spin_orbit_eV": 4.37}, "structure": {"cell": {"a": 6.079, "b": 8.176, "c": 6.373, "beta": 90.18}, "sites": [["Ca", "2i", 0, 0.2397, 0], ["Mg", "1g", 0.5, 0, 0.5], ["Sn", "1h", 0.5, 0.5, 0.5], ["Cl", "2m", 0.2511, 0, 0.824], ["Cl", "2n", 0.2349, 0.5, 0.8565], ["Cl", "4o", 0.2681, 0.223, 0.345]], "relaxed_in": "r²SCAN+rVV10", "starting_structure": "a calculated one from the Alexandria database"}, "ground_state": {"method": "r²SCAN+rVV10", "program": "dft", "energy_above_hull_meV_per_atom": 39, "band_gap_eV": 3.45, "band_gap_with_spin_orbit_eV": 3.38, "magnetic_order": "none"}, "notes_on_the_results": {"on_the_method": {"known_error": "In our tests on ten ionic halides to which it gave 4 to 6 eV, HSE06 was 1.1 to 2.6 eV narrower than the measured band gap."}}, "run_times": {"this_property": ["HSE06 single point with band energies, 2 runs (12 atoms): 15 s (12 k-points, bands at 2 k-points) and 18 s (3×3×3 k-mesh, bands at 10 k-points) on 16 vCPUs (Intel Xeon).", "HSE06+SOC single point with band energies (12 atoms, 12 k-points, bands at 2 k-points): 49 s on 16 vCPUs (Intel Xeon).", "Together these used 22 vCPU-minutes."]}}